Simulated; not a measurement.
{"formula": "CaNb2O6", "space_group": "C2/m", "property": "surface energy and band edges", "of": {"face": "(0 0 1)", "termination": "half a plane of Ca, with O at 0.78 Å beneath it as cut"}, "method": {"name": "r²SCAN on a slab, with HSE06 for the band edges that are marked so", "program": "dft", "known_error": "In our tests on ten faces, ionisation energies were on average 0.4 eV off in HSE06 and 0.8 in r²SCAN, and up to 1.1 and 1.7 too low (MgO), and seven faces' affinities 0.3 and 0.4 eV off on average, and up to 0.9 and 1.2; the surface energy is untested."}, "notes": ["The cut leaves half of one plane on each side, and a face that ends in a whole plane can have very different values.", "The cut breaks 15.7 Ca–O (2.33 to 2.41 Å) bonds per nm², for the two new faces together.", "The slab is bare and stoichiometric. A learned potential (PET-OMat) chose its cut and starting positions, from which r²SCAN relaxed it, with its middle held. A reconstruction may have been missed.", "The remaining notes are on the crystal's structure and ground state.", "In a wide-gap oxide of Ti, V, Nb, Ta, Mo or W, the gap in r²SCAN is typically 0 to 15% below the measured edge of absorption, by our tests."], "values": {"surface_energy_J_per_m2": 0.98, "ionisation_energy_eV": 5.59, "electron_affinity_eV": 1.41, "ionisation_energy_hse06_eV": 6.35, "electron_affinity_hse06_eV": 1.07, "gap_at_face_eV": 4.18, "tensile_surface_stress_averaged_over_directions_N_per_m": -0.9, "outer_atoms_move_out_from_slab_middle_A": {"Ca": -0.47}}, "structure": {"cell": {"a": 9.99, "b": 3.816, "c": 7.229, "beta": 115.86}, "sites": [["Ca", "2a", 0, 0, 0], ["Nb", "4i", 0.1799, 0, 0.6305], ["O", "4i", 0.0182, 0, 0.6888], ["O", "4i", 0.2994, 0, 0.432], ["O", "4i", 0.3377, 0, 0.8804]], "relaxed_in": "r²SCAN", "starting_structure": "a calculated one from the Alexandria database", "slab": {"atoms": 54, "thickness_A": 19.5, "surface_cell": {"a": 5.35, "b": 7.6, "gamma": 110.2}}}, "ground_state": {"method": "r²SCAN", "program": "dft", "energy_above_hull_meV_per_atom": 16, "magnetic_order": "none"}, "notes_on_the_results": {"notes": ["Another cut of this face gives 1.17 J/m².", "The remaining notes are on the crystal's structure and ground state.", "The crystal lies 16 meV per atom above another structure of this formula, a measured one (COD 9000191) in space group Pbcn."]}, "run_times": {"this_property": ["The learned potential PET-OMat, first guess at the structure, which DFT may not use (9 atoms): 11 s on 4 vCPUs (AMD EPYC).", "The learned potential PET-OMat, screening and relaxations of candidate slabs, 3 runs (at most 128 atoms): from 68 s (1 face) to 6.6 min (13 faces) on 16 vCPUs, summing to 9.1 min.", "r²SCAN relaxation in a fixed cell, 8 runs (cell with vacuum): from 9 s (18 atoms, 15 k-points, 5 steps) to 35 s (81 atoms, 6 k-points, 8 steps) on 16 vCPUs (AMD EPYC), summing to 2.7 min.", "r²SCAN single point, 10 runs: from 9 s (9 atoms, 126 k-points) to 29 s (54 atoms, 4 k-points, cell with vacuum) on 4 vCPUs (AMD EPYC), summing to 2.8 min.", "r²SCAN single point, 6 runs (cell with vacuum): from 12 s (27 atoms, 36 k-points) to 23 s (81 atoms, 9 k-points) on 16 vCPUs (AMD EPYC), summing to 1.7 min.", "r²SCAN single point with band energies, 4 runs (cell with vacuum): from 21 s (27 atoms, 36 k-points, bands at 43 k-points) to 47 s (81 atoms, 9 k-points, bands at 17 k-points) on 16 vCPUs (AMD EPYC), summing to 2.4 min.", "r²SCAN single point with band energies, 2 runs (9 atoms, bands at 1 k-point): 4 s (50 k-points) and 4 s (81 k-points) on 4 vCPUs (AMD EPYC).", "HSE06 single point with band energies (9 atoms, 50 k-points, bands at 6 k-points): 11 s on 16 vCPUs (AMD EPYC).", "HSE06 single point, 4 runs (cell with vacuum): from 21 s (18 atoms, 16 k-points) to 95 s (54 atoms, 4 k-points) on 16 vCPUs, summing to 3.2 min.", "Together these used 5.3 vCPU-hours.", "These runs were for 4 cuts of its faces together."]}}